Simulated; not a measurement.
{"formula": "Ba4PtTi2O10", "space_group": "Cmce", "property": "point defect", "of": {"defect": "La on Ba's site", "site": ["Ba", "8f", 0, 0.0306, 0.3593]}, "method": {"name": "r²SCAN supercell at one k-point, searched from several starting structures in PBEsol, relaxed in VASP, given its energies by single points in our DFT code, corrected for its size, and set against HSE06's band edges", "program": "VASP 6.6.1 for the supercells' structures, with our DFT code for their energies, our DFT code for the band edges and the permittivity, and pydefect 0.10.1 for the correction", "known_error": "Twenty donors' levels were 0.15 eV from measured ones on average, but the seven deeper than 0.1 eV were 0.4 off and the worst 1.4; formation energies were 0.5 eV off for Schottky and Frenkel pairs, nearly all in halides, and a like calculation of neutral oxygen vacancies was 0.8 eV off. All those tests but the oxygen vacancies' had VASP's energies for the supercells, and not our DFT code's. The cells weren't relaxed again in our DFT code, which would usually change the energies only slightly. A capture's relaxation and emission peak are more sensitive to that."}, "notes": ["Where La has a partly filled d or f shell, its levels are less sure, since r²SCAN misplaces such a shell.", "The remaining notes are on the crystal's structure and ground state.", "In our tests on compounds of Rh, Ir, Pd, Pt or Au with oxygen or a halogen, the gap in r²SCAN was typically 30 to 50% narrower than HSE06's, which may itself be too wide.", "With spin–orbit coupling a gap in r²SCAN is usually too narrow, so it needn't be nearer the real one than the gap without."], "caution": "The crystal's structure or ground state is in some doubt; see the notes after the results.", "structure": {"cell": {"a": 5.786, "b": 13.403, "c": 13.134}, "sites": [["Ba", "8f", 0, 0.0306, 0.3593], ["Ba", "8f", 0, 0.2346, 0.1049], ["Pt", "4a", 0, 0, 0], ["Ti", "8f", 0, 0.1368, 0.8444], ["O", "8e", 0.25, 0.3767, 0.25], ["O", "8f", 0, 0.0352, 0.151], ["O", "8f", 0, 0.2302, 0.351], ["O", "16g", 0.2251, 0.1095, 0.9615]], "relaxed_in": "r²SCAN", "starting_structure": "a calculated one from the Materials Project"}, "values": {"host_band_gap_eV": 3.71, "stable_charges": [1, -1], "transition_levels": [{"charges": "+1/-1", "above_valence_band_eV": 2.65, "below_conduction_band_eV": 1.06}], "formation_energy_with_fermi_level_at_valence_band_top_eV": {"+1": -1.06, "0": 1.73, "-1": 4.23}, "formation_energy_with_fermi_level_in_mid_gap_eV": 0.79, "growth_for_these_energies": {"favours_the_defect": "most", "chemical_potentials_from_elements_at_0_K_eV": {"La": -7.17, "Ba": -4.75}, "in_equilibrium_with": ["solid BaTiO₃ from the Materials Project", "solid La₂Pt₂O₅ (structure by analogy)", "solid La₂TiO₅ from the Materials Project", "solid BaLa₂PtO₅ from the Materials Project"]}, "capture_of_a_carrier": {"charge_before": -1, "captures": "hole", "zero_phonon_line_eV": 2.5, "relaxation_energy_eV": 1.25, "mean_phonon_energy_meV": 42, "huang_rhys_factor": 29.9, "classical_barrier_to_nonradiative_capture_eV": 0.32, "emission_peak_if_radiative_eV": 1.26, "emission_width_at_300_K_eV": 0.66}}, "ground_state": {"method": "r²SCAN", "program": "our DFT code", "energy_above_hull_meV_per_atom": 0, "magnetic_order": "none"}, "notes_on_the_results": {"notes": ["Charges from +1 to −1 were calculated, in a supercell of 102 atoms whose images lie 11.0 Å apart. There, at one mean-value k-point, away from Γ, VASP relaxed 13 defect structures with PBEsol, and then, with r²SCAN, the best at each charge that the defect held. A relaxation stops, often at its first step in the second functional, once it is predicted to gain under 4 meV more in the first or 8 meV in the second, and that gain is counted. One that runs out of steps may have up to 50 meV left. The size correction (after Kumagai and Oba) uses a static permittivity of 17 to 35 by axis. Of two sites it is on the one that is lowest at a charge of +1, by 0.29 eV in PBEsol. Its other charges were started only there, and on another site its levels may differ.", "Aligned by the mean electrostatic potential, HSE06's valence-band top lies 0.85 eV below r²SCAN's, and its conduction-band bottom 0.46 eV above r²SCAN's, whose gap is 2.40 eV with the supercell's settings. These values leave out spin–orbit coupling, which narrows the ground state's gap by 0.11 eV. Unless it is said below, a deep level stays put while those edges move, so its depth changes by that edge's shift.", "The formation energies and levels are from single points in our DFT code with r²SCAN, at the same k-point, on the structures that VASP relaxed: the perfect cell's and the defect's at charges of +1, 0 and −1. The elements' energies are our DFT code's too, as the chemical potentials are. The structures, the spins, the orbitals that decide which states count and the relaxation that follows a capture are VASP's. So are r²SCAN's own gap and band edges above, and the energy by which the perfect crystal traps a carrier, which therefore compares only roughly with the energies here.", "The level (+1/−1) takes more than one electron at once (negative U), and there the charge 0 lies 0.15 eV higher.", "At a charge of +1, it has 10 O at 2.47 to 3.19 Å, where Ba had 10 O at 2.68 to 3.03 Å. At a charge of −1, it has 10 O at 2.07 to 2.99 Å, where Ba had 10 O at 2.68 to 3.03 Å, and one O atom has moved 1.0 Å towards the defect's site.", "At a charge of −1 the defect can capture a hole from the valence-band top, which frees 2.50 eV. The atoms then move, by 6.2 amu^½ Å in mass-weighted distance, and give 1.25 eV to phonons, so the emission peaks at 1.26 eV. Of that relaxation, 0.22 eV is the correction for the cell's size, mostly for the ions' polarisation beyond it. The motion and its forces are only those within the cell. By the forces that set off that motion, the phonons' mean energy is 42 meV, and so the Huang–Rhys factor is 30. That makes the band 0.54 eV wide at half its height in the cold, and 0.66 eV at 300 K. The two states' parabolas cross 0.32 eV up, which is the classical barrier to capture without light. Any error in HSE06's gap passes into these energies. This capture is at the level (0/−1), 2.50 eV above the valence-band top and 1.20 eV below the conduction-band bottom. That isn't among the levels above, since the state at a charge of 0 misses being stable by 0.15 eV where it comes nearest. In that state, with one unpaired electron and 77% of the atoms' spin on one Pt and one O, it has 10 O at 2.21 to 3.12 Å, where Ba had 10 O at 2.68 to 3.03 Å. Stiff modes rule the phonons' mean energy, so the Huang–Rhys factor is a lower bound. The hole is taken from its band's edge, though by this method it first traps itself in this crystal, by 0.55 eV, which would lower the zero-phonon line by as much. In our tests in GaN, this method's emission peaks were 0.15 to 0.9 eV too low.", "O₂ is taken as no richer than at 1000 K and 1 bar, and all else is at 0 K. With the Fermi level less than 1.06 eV above the valence-band top its energy is below zero, so it would form until it had pushed the Fermi level back.", "This La has its usual valence at a charge of +1, so at −1 the last electrons may be trapped on the host's atoms beside it. Only the nearest neighbours are listed, so longer bonds may be left out. In such a compound of Pt and Ti, HSE06's gap may be too wide as well as too narrow, and the levels' depths err with it. The edges' error also passes into the formation energies of charged states, and of those with a shallow or localised carrier.", "The remaining notes are on the crystal's structure and ground state.", "The ground state's band edges weren't searched for again with spin–orbit coupling, so its gap with that may be too wide."]}, "run_times": {"this_property": ["Our DFT code, HSE06 single point with band energies (34 atoms, 24 k-points, bands at 1 k-point): 3.3 min on 32 vCPUs (AMD EPYC).", "Our DFT code, r²SCAN single point with band energies (34 atoms, 75 k-points, bands at 4 k-points): 15 s on 16 vCPUs (AMD EPYC).", "Our DFT code, r²SCAN DFPT Γ-point phonons, permittivity and Born charges with their ground state (34 atoms, 30 k-points, further k-points of its own for the field's response): 3.3 min on 16 vCPUs (AMD EPYC).", "pydefect, finite-size charge corrections, 13 runs: 2 to 3 s each on 4 vCPUs (AMD EPYC), summing to 38 s.", "Our DFT code, r²SCAN single point, 4 runs (102 atoms, 1 k-point): from 81 s to 3.3 min (spin-polarised) on 4 vCPUs (Intel Xeon), summing to 7.9 min.", "Its runs, timed or not, include those on the perfect crystal, and any on an element, but not those behind its hull of competing phases."]}}